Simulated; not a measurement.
{"formula": "Ta3Nb6Mo", "space_group": "P2_1/m", "property": "electric field gradients and quadrupole couplings", "method": {"name": "r²SCAN", "program": "dft", "known_error": "In our tests on 74 crystals, 83 quadrupole couplings of various elements lay typically 10% from the measured ones, and within 25% four times in five, though small ones can be far off."}, "notes": ["The gradients are for atoms at rest. Vzz is the tensor's principal value of largest size. A coupling is the size of eQVzz/h, for the isotope's tabulated quadrupole moment Q (Stone, IAEA, INDC(NDS)-0833, 2021). A site's number counts its element's sites in the structure's order.", "Spin–orbit coupling is left out, which can move the gradients at and beside Ta. In our tests it moved some heavy elements' by next to nothing, and Bi's in Bi₂Se₃ by over half."], "caution": "Some of these results are doubtful; see the notes after them.", "values": {"sites": {"Ta1": {"Vzz_1e21_V_per_m2": 3.12, "asymmetry": 0.01, "isotope": "181Ta", "quadrupole_coupling_size_MHz": 239, "highest_NQR_line_MHz": 51.3}, "Ta2": {"Vzz_1e21_V_per_m2": -1.55, "asymmetry": 0.03, "isotope": "181Ta", "quadrupole_coupling_size_MHz": 119, "highest_NQR_line_MHz": 25.4}, "Ta3": {"Vzz_1e21_V_per_m2": 1.97, "asymmetry": 0.07, "isotope": "181Ta", "quadrupole_coupling_size_MHz": 151, "highest_NQR_line_MHz": 32.3}, "Nb1": {"Vzz_1e21_V_per_m2": -1.48, "asymmetry": 0.0, "Vzz_axis": "at 41° to its shortest bond (to Mo)", "isotope": "93Nb", "quadrupole_coupling_size_MHz": 11.5, "highest_NQR_line_MHz": 1.91}, "Nb2": {"Vzz_1e21_V_per_m2": 0.99, "asymmetry": 0.51, "Vzz_axis": "at 51° to its shortest bond (to Mo)", "isotope": "93Nb", "quadrupole_coupling_size_MHz": 7.7, "highest_NQR_line_MHz": 1.26}, "Nb3": {"Vzz_1e21_V_per_m2": 1.33, "asymmetry": 0.89, "Vzz_axis": "along b", "isotope": "93Nb", "quadrupole_coupling_size_MHz": 10.3, "highest_NQR_line_MHz": 1.6}, "Nb4": {"Vzz_1e21_V_per_m2": -0.88, "asymmetry": 0.95, "Vzz_axis": "towards a neighbouring Nb", "isotope": "93Nb", "quadrupole_coupling_size_MHz": 6.84, "highest_NQR_line_MHz": 1.05}, "Nb5": {"Vzz_1e21_V_per_m2": -0.77, "asymmetry": 0.88, "Vzz_axis": "along b", "isotope": "93Nb", "quadrupole_coupling_size_MHz": 5.93, "highest_NQR_line_MHz": 0.924}, "Nb6": {"Vzz_1e21_V_per_m2": 1.65, "asymmetry": 0.08, "Vzz_axis": "along a", "isotope": "93Nb", "quadrupole_coupling_size_MHz": 12.8, "highest_NQR_line_MHz": 2.13}, "Mo": {"Vzz_1e21_V_per_m2": 1.65, "asymmetry": 0.74, "isotope": "95Mo", "quadrupole_coupling_size_MHz": 0.878, "highest_NQR_line_MHz": 0.242}}}, "structure": {"cell": {"a": 8.051, "b": 4.638, "c": 9.862, "beta": 105.37}, "sites": [["Ta", "2e", 0.0472, 0.25, 0.3992], ["Ta", "2e", 0.2481, 0.25, 0.005], ["Ta", "2e", 0.855, 0.25, 0.8007], ["Nb", "2e", 0.1573, 0.25, 0.6972], ["Nb", "2e", 0.3558, 0.25, 0.308], ["Nb", "2e", 0.5477, 0.25, 0.8927], ["Nb", "2e", 0.6495, 0.25, 0.195], ["Nb", "2e", 0.7417, 0.25, 0.4994], ["Nb", "2e", 0.9477, 0.25, 0.1011], ["Mo", "2e", 0.4503, 0.25, 0.5998]], "relaxed_in": "r²SCAN", "starting_structure": "a calculated one from the Alexandria database"}, "ground_state": {"method": "r²SCAN", "program": "dft", "energy_above_hull_meV_per_atom": 22, "magnetic_order": "none"}, "notes_on_the_results": {"notes": ["At Nb2, a coarser mesh of k-points changes the gradient by 19%.", "At Nb3, a coarser mesh of k-points changes the gradient by 8%.", "At Nb4, a coarser mesh of k-points changes the gradient by 9%.", "At Nb5, a coarser mesh of k-points changes the gradient by 17%.", "At Nb6, a coarser mesh of k-points changes the gradient by 6%.", "By Löwdin's projections, Nb1's d orbitals hold 4.38 electrons, and dxy + dx²−y² − (dxz + dyz)/2 − dz² is +0.02, with z along the axis of Vzz; Nb3's d orbitals hold 4.38 electrons, and dxy + dx²−y² − (dxz + dyz)/2 − dz² is −0.02, with z along the axis of Vzz; Nb6's d orbitals hold 4.46 electrons, and dxy + dx²−y² − (dxz + dyz)/2 − dz² is 0.00, with z along the axis of Vzz. These counts move charge from anions to cations, so they compare only between sites with like neighbours, and to about 0.03 electron. A positive imbalance makes Vzz more positive, but uneven p orbitals, which aren't counted, often outweigh it.", "At Ta1, Ta2, Ta3 and Mo, a coarser mesh of k-points may change the gradient by up to a quarter, or by 0.04 × 10²¹ V/m² where it is small.", "Where the asymmetry is near 1, Vzz's sign and axis say little."]}, "run_times": {"this_property": ["r²SCAN single point with electric field gradients, 2 runs (20 atoms): 39 s (240 k-points) and 85 s (540 k-points) on 16 vCPUs (Intel Xeon).", "r²SCAN single point (20 atoms, 240 k-points): 43 s on 16 vCPUs (Intel Xeon).", "Together these used 45 vCPU-minutes."]}}